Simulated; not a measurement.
{"formula": "TaMnRuSi", "space_group": "F-43m", "property": "optical response and colour of a metal", "method": {"name": "r²SCAN", "program": "dft", "known_error": "In our tests on 21 metals, its reflectance near 633 nm missed the measured one by 4 percentage points in the median, but by 19 to 28 in copper, TiN and AuAl₂, and in an earlier test by 38 in VN."}, "notes": ["The spectrum is that of independent particles, without local fields or spin–orbit coupling. The free electrons' damping isn't calculated, but taken as 0.1 eV. The transitions between bands are smeared by 0.1 eV, and their lifetimes, which would smooth peaks and dips, are left out.", "A reflectance is a flat surface's at normal incidence, and the colour is that of its mirror reflection in daylight. They and ε are means over polarisations. The film is free-standing and has that mean ε, and the sunlight is AM1.5G. The sphere is far smaller than the wavelength, and a value for a range is a mean over photon energy. The dip is the lowest clear local minimum from 390 to 750 nm, and its place is only rough."], "caution": "Some of these results are doubtful; see the notes after them.", "structure": {"cell": {"a": 5.964}, "sites": [["Ta", "4a", 0, 0, 0], ["Mn", "4c", 0.25, 0.25, 0.25], ["Ru", "4d", 0.75, 0.75, 0.75], ["Si", "4b", 0.5, 0.5, 0.5]], "relaxed_in": "r²SCAN", "starting_structure": "a calculated one from the Open Quantum Materials Database"}, "values": {"unscreened_plasma_energy_of_free_electrons_eV": null, "lowest_plasmon_eV": null, "interband_onset_eV": 1.1, "reflectance_percent": {"450 nm": 57, "550 nm": 56, "633 nm": 53, "650 nm": 53}, "permittivity_at_633_nm": {"ε1": 37, "ε2": 15}, "dip_in_reflectance": {"wavelength_nm": 420, "reflectance_percent": 49}, "interband_ε2": {"0.5 eV": 0.02, "0.75 eV": 0.16, "1 eV": 0.47, "1.25 eV": 2.5, "1.5 eV": 7.6, "2 eV": 17, "3 eV": 21, "5 eV": 16}, "colour_CIELAB": {"L*": 79, "a*": -1, "b*": 0, "C*": 1}, "sunlight_absorbed_by_an_opaque_piece_percent": 48, "daylight_through_a_10_nm_film_percent": 12, "absorption_of_a_small_sphere_in_water_um2_per_um3": {"400 to 700 nm": 4.6, "700 to 1350 nm": 0.54}, "mean_interband_ε2_from_800_to_2500_nm": 1.9}, "ground_state": {"method": "r²SCAN", "program": "dft", "energy_above_hull_meV_per_atom": 83, "magnetic_order": "none"}, "notes_on_the_results": {"notes": ["In this method it is a semimetal, whose few free carriers depend on how the Fermi level is smeared. Their plasma energy comes out about 0.4 eV, which is too rough to count as a value, and the plasmon gets none either.", "Up to 8 eV, the mean ε₂ of the transitions between bands has local peaks of 37 at 2.6 eV and 41 at 3.4 eV. It first reaches 1 at 1.10 eV.", "Between 0.5 and 5 eV, a small sphere of it in water absorbs with its most prominent peak at 2.84 eV, where its cross-section for each volume is 9.7 μm² per μm³ and ε is 10 + 23i. By 5 eV that cross-section has risen further, to 33. The sphere's plasmon needs ε₁ near −3.5 and a small ε₂.", "The remaining notes are on the crystal's structure and ground state.", "The ground state's bands, in r²SCAN, touch or overlap only slightly, and that functional can close a real gap."]}, "run_times": {"this_property": ["r²SCAN single point with independent-particle optics (4 atoms, 10×10×10 k-mesh, 57 bands, k·p interpolation between the k-points): 21 s on 4 vCPUs (AMD EPYC)."]}}